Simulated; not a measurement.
{"formula": "CaCuP", "space_group": "P6_3/mmc", "property": "phonon-limited electrical resistivity", "method": {"name": "An attempt at harmonic phonons and their coupling to the electrons by linear response in r²SCAN, without spin–orbit coupling, and then at the Boltzmann equation, whose result our own script scales to the converged plasma energy", "program": "dft"}, "notes": ["The DFT code relaxed the crystal again in r²SCAN, where its volume is the same. Linear response gave its harmonic phonons and their coupling to the electrons, on a mesh that stands for a supercell 12 Å wide. The electrons' smearing of 0.4 eV, with which the phonons were calculated, can hide a weak charge-density wave. For the sums over the Fermi surface, the phonons and their coupling were interpolated onto a much denser mesh."], "caution": "Some of these results are doubtful; see the notes after them.", "structure": {"cell": {"a": 4.01, "c": 7.895}, "sites": [["Ca", "2a", 0, 0, 0], ["Cu", "2c", "1/3", "2/3", 0.25], ["P", "2d", "1/3", "2/3", 0.75]], "relaxed_in": "r²SCAN", "starting_structure": "a calculated one from the Materials Project"}, "values": {"resistivity_300K_microohm_cm": null}, "ground_state": {"method": "r²SCAN", "program": "dft", "energy_above_hull_meV_per_atom": 0, "magnetic_order": "none"}, "notes_on_the_results": {"notes": ["No value is given. It is a semimetal or a poor metal, with a plasma energy of 0.4 eV in r²SCAN, whose few carriers depend too much on the functional and the mesh.", "The run's numbers follow all the same. They may be far off.", "By the Boltzmann equation, phonons give a perfect crystal 90.8 μΩ cm at 300 K, as the inverse of its mean conductivity. It is 66.2 in the plane of a and b, and 353 along c.", "Carriers, in r²SCAN: a plasma energy of 0.36 eV, 0.03 states per eV per atom at the Fermi level, and a root mean square speed of 0.17 × 10⁶ m/s. The plasma energy is a root mean square over directions. It is 0.406 in the plane of a and b, and 0.220 along c.", "Scattering: λ = 0.05, and λ_tr = 0.08 with each collision counted by how much it turns the current. Half of λ_tr comes from phonons under 21.6 meV. The lifetime, by Drude's formula, is 427 fs.", "In μΩ cm, the resistivity is 1207 λ_tr over the square of the plasma energy in eV, times 0.94 for how fully 300 K excites the phonons, and times 0.12 for the rest: the current favours the states that scatter least, and the bands change within kT of the Fermi level. With only the temperature and the phonons' excitation changed, as in Ziman's formula, it rises by 0.377% per K at 300 K, and falls to 10.9 μΩ cm at 77 K, where that formula errs high. Half of the resistivity at 77 K comes from phonons under 21.5 meV.", "The mean free path, weighted by the current, is 70.3 nm. A square wire 8 nm wide along a, the best of three directions at right angles, would have 438 μΩ cm, if its walls scatter every electron diffusely. Wires in other directions may differ: in our two tests on cubic metals, they gave up to 7% more in NiAl, and about twice as much in ReO₃.", "By Drude's formula, the resistivity is scaled from the plasma energy on the Fermi surface's mesh to the converged one. The mean free path isn't scaled, and its change with the mesh isn't given. With an eighth of the points on the mesh for the Fermi surface, the resistivity comes out 13% lower, and changes by up to 14% along single directions, and the wire's differs by 1%. The density of states on the mesh for the Fermi surface is 56% above the converged one, so λ is probably about as much too high. The figure that is given for the states at the Fermi level is the converged one, and not the mesh's. The phonons' own mesh wasn't refined. At q = (0.5, 0, 0) and q = (0.5, 0, 0.5) in the reciprocal axes of the cell that is given, where a distortion would double the primitive cell, the phonons are merely interpolated, so an instability there could be missed.", "The remaining notes are on the crystal's structure and ground state.", "The ground state's bands, in r²SCAN, touch or overlap only slightly, and that functional can close a real gap."], "on_the_method": {"known_error": "In our tests it gave 0.35 to 1.6 times the measured resistivities of 37 compounds, and typically 0.85 times. Those runs had passed the checks that this one failed."}}, "run_times": {"this_property": ["r²SCAN single point, 2 runs (6 atoms): 4 s (108 k-points) and 7 s (1,008 k-points) on 4 vCPUs (AMD EPYC).", "r²SCAN relaxation (6 atoms, 405 k-points, 2 steps): 7 s on 4 vCPUs (AMD EPYC).", "r²SCAN DFPT electron–phonon coupling with its ground state, Boltzmann resistivity and Eliashberg equations (6 atoms, 486 k-points, 18-point q-mesh, 9,216-point fine k- and q-mesh): 8.9 min on 60 vCPUs (Intel Xeon).", "Together these used 8.9 vCPU-hours."]}}